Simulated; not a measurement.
{"step": "CH3NHC* → CH2NHC* + H*", "face": "CoSi₂(110)", "about": "Part of a network of reactions for the thermal atomic layer deposition of CoSi2 on itself. The slab was cut from the crystal at rev-vdW-DF2's lattice (a = 5.349 Å), and is 7.6 Å thick, with its lowest 60% of atoms held and Co and Si outermost. In rev-vdW-DF2 its surface energy is 16% above that of the lowest face that was tried, (111), at chemical potentials midway between those of the film's equilibria with its two neighbouring solids. In rev-vdW-DF2's tests of this slab with Cl, CO and an adatom, a finer k-mesh than the energies' moved an energy of adsorption by up to 0.03 eV (1.8%), a wider cell (where the site was the same) by 0.02 eV (1.3%), and more held layers by 0.03 eV (1.8%), where the percentages are of those energies' mean size.", "method": "Plane-wave PAW DFT in our DFT code. rev-vdW-DF2 made the structures and vibrations, from starts that learned potentials proposed, and r²SCAN+rVV10, optB88-vdW and RPBE are single points on those structures. optB88-vdW is close kin to rev-vdW-DF2, so their agreement shows little, and RPBE has no dispersion, so it binds large fragments too weakly. A star marks what is adsorbed. Each fragment is alone in its cell on a clean face, where a film that grows is crowded and rough. Energies are electronic, with no zero-point energy unless they say so. The slab is Co30Si60, with its lowest 54 atoms held, in a cell of 1.21 nm² by 25 Å, with a dipole correction. Its k-mesh is 2×2 shifted for structures and 3×3 shifted for energies, which are extrapolated from a Gaussian smearing of 0.2 eV. Each energy had a search for lower electronic states. rev-vdW-DF2's also tested for a magnet, and the other methods have spin only where it found one. Wavenumbers are with the slab held still, so by the reduced mass the stretch of a bond to one of its atoms is too low, by up to about half where that atom is much the lighter. Reactants and products are each at their lowest found, and apart, from runs that aren't among those timed here. Atoms count as bonded within 1.22 times the sum of their covalent radii plus 0.1 Å, and hollows of different stacking aren't told apart.", "search": "The learned potential PET-MAD began 18 scans and 40 guesses with the bonds half made, and refined the lowest, which it also tried at 24 other places. Another learned potential climbed from 32 copies of the lowest tops. DFT tried 4 of the lowest paths, and a lower one may exist. Moves between sites and conformers are taken to be faster than the step. One calculator jumped between all these structures, which is the likely cause of any warning on its trajectory's energy.", "known_errors": ["Against 15 barriers of small molecules on Ru, Rh, Ir and NiAl, derived from measurements (three are those of functionals that match molecular beams, one of them RPBE), the mean absolute error was 0.41 eV (46% of the mean size) in rev-vdW-DF2, 0.50 (55%) in r²SCAN+rVV10, 0.35 (39%) in optB88-vdW and 0.16 (18%) in RPBE. On average rev-vdW-DF2 put the 7 from the gas 0.56 eV (77%) too low, the 5 splittings on the surface 0.29 eV (31%) too low and the 3 recombinations 0.28 eV (22%) too high. In rev-vdW-DF2, 29 differences between them of over 0.2 eV (0.87 on average) were 58% off, and 86% had the right sign. So rev-vdW-DF2 missed our pass mark (0.2 eV and 25%, with differences under 50% off and 85% right in sign). RPBE met it. Trends between faces are barely tested. No measured case had a halogen, a precursor or a large ligand, or was on Mo or a silicide.", "A random 162 steps were searched again on PET-MAD alone, about three times as hard and from another seed. In rev-vdW-DF2 its top was over 0.1 eV lower (about 14% of a typical barrier) in 24, and that much higher in 11. Only 10 of the lower ones were converged saddles that lead to the products, and those were at most 0.5 eV lower.", "As a test of the program alone, VASP made r²SCAN+rVV10 single points on the same structures for 1099 steps of smaller fragments without spin. Its barriers differed from our DFT code's by a mean 0.004 eV (0.6% of their mean size), and by at most 0.03."], "outcome": "The top is a saddle that was converged on DFT's forces, with a negative curvature along its mode. DFT relaxations from its two sides gave the structures before and after it. Those could stop at 0.05 eV/Å, so either may be a shelf and no true minimum.", "top_above_the_reactants_eV": {"rev-vdW-DF2": 1.25, "r²SCAN+rVV10": 1.33, "optB88-vdW": 1.27, "RPBE": 1.48, "range": "0.23 eV, 17% of their mean size (0.08 eV without RPBE)"}, "reaction_energy_eV": {"rev-vdW-DF2": 0.26, "r²SCAN+rVV10": 0.14, "optB88-vdW": 0.29, "RPBE": 0.57, "range": "0.43 eV, 137% of their mean size (0.15 eV without RPBE)", "signs": "agree"}, "rates": {"about": "By transition-state theory, at kT/h over the highest in free energy of the top and the two sides, with no tunnelling, diffusion or count of equivalent paths. Where two fragments meet, a constant is per site, and is to be multiplied by both coverages. The adsorbate's atoms vibrate harmonically on a rigid slab, with imaginary modes and those under 50 cm⁻¹ raised to that, which understates the entropy of what is loosely bound.", "°C": [200, 300, 400], "forward": {"rev-vdW-DF2_zero_point_change_to_the_top_eV": -0.18, "rev-vdW-DF2_prefactor_over_the_top_at_300_°C_per_s": "7.5e+11", "log10_rate_constant_per_s": {"rev-vdW-DF2": [0.4, 2.4, 3.8], "r²SCAN+rVV10": [-0.4, 1.8, 3.3], "optB88-vdW": [0.2, 2.3, 3.7], "RPBE": [-2.0, 0.4, 2.2], "range": [2.4, 2.0, 1.6], "range_without_RPBE": [0.8, 0.6, 0.5]}}, "backward": {"rev-vdW-DF2_zero_point_change_to_the_top_eV": -0.06, "rev-vdW-DF2_prefactor_over_the_top_at_300_°C_per_s": "2.0e+13", "log10_rate_constant_per_s": {"rev-vdW-DF2": [3.3, 5.2, 6.4], "r²SCAN+rVV10": [1.2, 3.4, 4.9], "optB88-vdW": [3.5, 5.3, 6.5], "RPBE": [4.2, 5.8, 7.0], "range": [3.0, 2.4, 2.1], "range_without_RPBE": [2.3, 1.9, 1.6]}}}, "in_rev-vdW-DF2": {"apart": {"CH3NHC*": "C to 1 Co and 1 Si", "CH2NHC*": "C to 1 Co and 1 Si; C to 1 Si", "H*": "H to 1 Co and 1 Si"}, "along_the_path": {"before": {"eV_against_the_top_on_the_structures_mesh": -1.18, "parting_C4–H7_Å": 1.1, "bonded": "C to 2 Si"}, "top": {"eV_against_the_top_on_the_structures_mesh": 0.0, "parting_C4–H7_Å": 1.87, "bonded": "C to 2 Si; H to 1 Co and 1 Si"}, "after": {"eV_against_the_top_on_the_structures_mesh": -0.19, "parting_C4–H7_Å": 3.43, "bonded": "C to 2 Si; H to 1 Co and 1 Si"}}, "at_the_top": {"bonds_to_the_slab_Å": {"C1–Si(s)": [1.85, 1.86], "H7–Co(s)": [1.69], "H7–Si(s)": [1.82]}, "own_bonds_Å": {"C1–N2": 1.36, "N2–H3": 1.03, "N2–C4": 1.35, "C4–H5": 1.09, "C4–H6": 1.09}, "bader_charge_e": -1.43, "bader_charges_e": {"C1": -0.92, "N2": -1.18, "H3": 0.39, "C4": 0.41, "H5": 0.07, "H6": 0.08, "H7": -0.28}, "work_function_eV": {"clean": 5.09, "with_it": 4.45}, "d_band_centre_of_the_bonded_atoms_when_clean_eV": -1.17, "largest_move_of_a_slab_atom_Å": 0.12, "wavenumbers_cm-1": "511i 102 185 273 287 396 462 609 742 765 793 853 1079 1094 1224 1311 1443 1486 3076 3191 3315", "structure_Å": "C1 0.00 0.00 1.17; N2 -0.21 0.80 2.24; H3 -1.20 0.95 2.51; C4 0.68 1.66 2.77; H5 0.33 2.33 3.55; H6 1.74 1.41 2.70; H7 0.78 2.71 1.22; Si(s) -1.27 -0.65 -0.02; Si(s) 1.41 0.22 -0.03; Co(s) 1.94 2.53 0.01; Si(s) 0.03 3.84 0.00"}}, "run_times": ["a search for a fragment's poses with the learned potential PET-MAD (97 atoms): 509 s on 16 vCPUs (Intel Xeon).", "a search for a step's saddles with the learned potential PET-MAD (97 atoms): 1,653 s on 16 vCPUs (Intel Xeon).", "rev-vdW-DF2 search for a saddle and its ends in our DFT code, with the learned potential PET-MAD choosing the steps, 2 runs (97 atoms): 620 to 1,912 s each on 16 vCPUs (AMD EPYC, Intel Xeon).", "rev-vdW-DF2 relaxation of a slab in our DFT code (90 atoms): 25 s on 16 vCPUs (AMD EPYC).", "rev-vdW-DF2 single point on a slab in our DFT code, with a search for lower electronic states, 3 runs (90 to 97 atoms): 59 to 470 s each on 16 vCPUs (AMD EPYC, Intel Xeon).", "r²SCAN+rVV10 single point on a slab in our DFT code, with a search for lower electronic states, 2 runs (90 to 97 atoms): 132 to 283 s each on 16 vCPUs (AMD EPYC, Intel Xeon).", "optB88-vdW single point on a slab in our DFT code, with a search for lower electronic states, 2 runs (90 to 97 atoms): 45 to 154 s each on 16 vCPUs (AMD EPYC, Intel Xeon).", "RPBE single point on a slab in our DFT code, with a search for lower electronic states, 2 runs (90 to 97 atoms): 38 to 128 s each on 16 vCPUs (AMD EPYC, Intel Xeon).", "searches for saddles and their ends with a learned potential, and not DFT (97 atoms): 22 s on one shared H100.", "rev-vdW-DF2 force constants of an adsorbate by finite differences in our DFT code, 2 runs (97 atoms): 648 to 775 s each on 16 vCPUs (Intel Xeon)."]}